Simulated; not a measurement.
{"formula": "Mg2Rh5Ge", "space_group": "Pbam", "property": "electric field gradients and quadrupole couplings", "method": {"name": "r²SCAN", "program": "dft", "known_error": "In our tests on 74 crystals, 83 quadrupole couplings of various elements lay typically 10% from the measured ones, and within 25% four times in five, though small ones can be far off."}, "notes": ["The gradients are for atoms at rest. Vzz is the tensor's principal value of largest size. A coupling is the size of eQVzz/h, for the isotope's tabulated quadrupole moment Q (Stone, IAEA, INDC(NDS)-0833, 2021). A site's number counts its element's sites in the structure's order."], "caution": "Some of these results are doubtful; see the notes after them.", "structure": {"cell": {"a": 5.297, "b": 10.227, "c": 4.168}, "sites": [["Mg", "4g", 0.1497, 0.1354, 0], ["Rh", "2b", 0, 0, 0.5], ["Rh", "4g", 0.1631, 0.3901, 0], ["Rh", "4h", 0.1178, 0.7376, 0.5], ["Ge", "2d", 0, 0.5, 0.5]], "relaxed_in": "r²SCAN", "starting_structure": "a calculated one from the Alexandria database"}, "values": {"sites": {"Mg": {"Vzz_1e21_V_per_m2": 0.55, "asymmetry": 0.72, "Vzz_axis": "at 48° to its shortest bond (to Rh)", "isotope": "25Mg", "quadrupole_coupling_size_MHz": 2.65, "highest_NQR_line_MHz": 0.733}, "Rh1": {"Vzz_1e21_V_per_m2": 4.58, "asymmetry": 0.53}, "Rh2": {"Vzz_1e21_V_per_m2": -1.44, "asymmetry": 0.51}, "Rh3": {"Vzz_1e21_V_per_m2": 3.64, "asymmetry": 0.28}, "Ge": {"Vzz_1e21_V_per_m2": 3.89, "asymmetry": 0.38, "isotope": "73Ge", "quadrupole_coupling_size_MHz": 18.4, "highest_NQR_line_MHz": 3.03}}}, "ground_state": {"method": "r²SCAN", "program": "dft", "energy_above_hull_meV_per_atom": 72, "magnetic_order": "none"}, "notes_on_the_results": {"notes": ["At Rh1, Rh2, Rh3 and Ge, a coarser mesh of k-points may change the gradient by up to a quarter, or by 0.04 × 10²¹ V/m² where it is small."]}, "run_times": {"this_property": ["r²SCAN single point with electric field gradients, 2 runs (16 atoms): 16 s (378 k-points) and 37 s (840 k-points) on 16 vCPUs (Intel Xeon)."]}}